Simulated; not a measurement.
{"formula": "CsTl3Br6", "space_group": "P2_1/c", "property": "orbital make-up of the electronic states", "method": {"name": "r²SCAN+rVV10, with Löwdin's projections of the states", "program": "our DFT code", "known_error": "In our tests on 61 crystals, our DFT code and VASP agreed within 0.05 eV on a centre and 1 point on a share nine times in ten, but another choice of orbitals often changes a share by 10 to 60% of itself, and typically moves a centre by 0.1 eV, or by 0.3 for an early metal's d and 0.7 for a metal's p."}, "notes": ["Our DFT code projects the states on free atoms' orbitals, made orthogonal by Löwdin's method, and our own script averages over energy, so counts and shares are approximate.", "A shell's centre is the mean energy of the middle 80% of its filled states, over all its element's atoms, and its marks are the means around their 10% and 90% points. Its count includes its share of the bonds, so a formally empty shell has one too.", "Energies are from the valence-band top, and states are counted down to −17 eV. A shell may have gaps between its marks, so its centre is a mean and needn't be a level. Weight in a distant band can pull a mark far out, and the centre too.", "The shares of the highest filled and the lowest empty state are means over any states that are degenerate with them. Those within 0.3 eV can differ, since a flatter band nearby can outweigh that state.", "The rest of the states lies in shells that aren't named, such as most elements' outer s, or in no orbital, as between the atoms. Most metals' empty p shells aren't projected on, so their neighbours' counts and shares take in part of that weight.", "The empty d shell of Cs isn't projected on, so the other atoms' shares take in part of that weight.", "These states are calculated without spin–orbit coupling, which would split Br 4p, Cs 5p and Tl 6p.", "The remaining notes are on the crystal's structure and ground state.", "The gap of a halide in r²SCAN+rVV10 is typically 25 to 35% too narrow, by our tests."], "caution": "The crystal's structure or ground state is in some doubt; see the notes after the results.", "structure": {"cell": {"a": 7.538, "b": 9.028, "c": 13.927, "beta": 129.81}, "sites": [["Cs", "2a", 0, 0, 0], ["Tl", "2d", 0.5, 0, 0.5], ["Tl", "4e", 0.2767, 0.0743, 0.7369], ["Br", "4e", 0.1103, 0.1095, 0.2786], ["Br", "4e", 0.2236, 0.6507, 0.0344], ["Br", "4e", 0.4876, 0.2551, 0.1166]], "relaxed_in": "r²SCAN+rVV10", "starting_structure": "a calculated one from the Alexandria database"}, "values": {"filled_shells": {"Cs 5p": {"electrons_per_atom": 6.0, "centre_eV": -7.09, "lower_mark_eV": -7.2, "upper_mark_eV": -6.9}, "Tl 6s": {"electrons_per_atom": 1.7, "centre_eV": -3.9, "lower_mark_eV": -6.0, "upper_mark_eV": -0.4}, "Tl 6p": {"electrons_per_atom": 1.0, "centre_eV": null, "lower_mark_eV": null, "upper_mark_eV": -1.2}, "Br 4p": {"electrons_per_atom": 5.4, "centre_eV": -1.4, "lower_mark_eV": -3.3, "upper_mark_eV": -0.5}}, "shares_within_0.3_eV_of_the_valence_band_top_percent": {"Br 4p": 72, "Tl 6s": 25, "Tl 6p": 2, "the rest": 1}, "shares_within_0.3_eV_of_the_conduction_band_bottom_percent": {"Br 4p": 53, "Tl 6s": 40, "Tl 6p": 3, "the rest": 5}, "shares_of_the_highest_filled_state_percent": {"Br 4p": 69, "Tl 6s": 27, "Tl 6p": 3, "the rest": 1}, "shares_of_the_lowest_empty_state_percent": {"Br 4p": 51, "Tl 6s": 39, "Tl 6p": 5, "the rest": 5}}, "ground_state": {"method": "r²SCAN+rVV10", "program": "our DFT code", "energy_above_hull_meV_per_atom": 47, "magnetic_order": "none"}, "notes_on_the_results": {"notes": ["Part of Tl 6p lies far down, among the s bands, which pull its lower mark down to −13.9 eV, and can pull its centre too, which comes out at −4.77 eV, so neither is given as a value.", "The highest energy at which Cs 5p holds most of the states is −7.01 eV, and the next band begins 1.25 eV above that.", "The remaining notes are on the crystal's structure and ground state.", "The crystal's relaxation moved far from the starting structure."]}, "run_times": {"this_property": ["Our DFT code, r²SCAN+rVV10 single point with density of states (20 atoms, 36 k-points, 288-point k-mesh for the density of states): 96 s on 16 vCPUs (Intel Xeon)."]}}